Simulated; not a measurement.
{"formula": "BaEuCu2Sb2", "space_group": "P-3m1", "property": "optical response and colour of a metal", "method": {"name": "r²SCAN+rVV10", "program": "dft", "known_error": "In our tests on 21 metals, its reflectance near 633 nm missed the measured one by 4 percentage points in the median, but by 19 to 28 in copper, TiN and AuAl₂, and in an earlier test by 38 in VN."}, "notes": ["The spectrum is that of independent particles, without local fields or spin–orbit coupling. The free electrons' damping isn't calculated, but taken as 0.1 eV. The transitions between bands are smeared by 0.1 eV, and their lifetimes, which would smooth peaks and dips, are left out.", "A reflectance is a flat surface's at normal incidence, and the colour is that of its mirror reflection in daylight. They and ε are means over polarisations. The film is free-standing and has that mean ε, and the sunlight is AM1.5G. The sphere is far smaller than the wavelength, and a value for a range is a mean over photon energy. The dip is the lowest clear local minimum from 390 to 750 nm, and its place is only rough.", "The remaining notes are on the crystal's structure and ground state.", "r²SCAN can make the volume of a compound of divalent Eu 5% too small."], "caution": "Some of these results are doubtful; see the notes after them.", "values": {"unscreened_plasma_energy_of_free_electrons_eV": null, "polarisation_of_plasmon_and_onset": "none, as they are those of the mean ε", "lowest_plasmon_eV": null, "interband_onset_eV": null, "reflectance_percent": {"450 nm": 41, "550 nm": 50, "633 nm": 49, "650 nm": 48}, "permittivity_at_633_nm": {"ε1": 17, "ε2": 20}, "dip_in_reflectance": {"wavelength_nm": 400, "reflectance_percent": 32}, "interband_ε2": {"0.5 eV": 7.5, "0.75 eV": 7.8, "1 eV": 3.1, "1.25 eV": 1.5, "1.5 eV": 4.9, "2 eV": 21, "3 eV": 8.0, "5 eV": 6.5}, "colour_CIELAB": {"L*": 76, "a*": -4, "b*": 9, "C*": 10}, "sunlight_absorbed_by_an_opaque_piece_percent": 59, "daylight_through_a_10_nm_film_percent": 22, "width_of_hyperbolic_range_eV": 0.0, "absorption_of_a_small_sphere_in_water_um2_per_um3": {"400 to 700 nm": 15, "700 to 1350 nm": 1.5}, "mean_interband_ε2_from_800_to_2500_nm": 4.5}, "structure": {"cell": {"a": 4.511, "c": 8.964}, "sites": [["Ba", "1a", 0, 0, 0], ["Eu", "1b", 0, 0, 0.5], ["Cu", "2d", "1/3", "2/3", 0.2788], ["Sb", "2d", "1/3", "2/3", 0.7322]], "relaxed_in": "r²SCAN+rVV10", "starting_structure": "a calculated one from the Open Quantum Materials Database"}, "ground_state": {"method": "r²SCAN+rVV10", "program": "dft", "energy_above_hull_meV_per_atom": 0, "magnetic_order": "ferromagnetic", "kind_of_order_is_decided_in_this_method": false}, "notes_on_the_results": {"notes": ["In this method it is a semimetal, whose few free carriers depend on how the Fermi level is smeared. Their plasma energy comes out about 1.2 eV (1.4 across c and 0.5 along c), which is too rough to count as a value, and the plasmon gets none either.", "Up to 8 eV, the mean ε₂ of the transitions between bands has local peaks of 22 at 2.1 eV, 10 at 3.8 eV and 8.1 at 5.6 eV. It is already over 1 at 0.3 eV, the lowest energy that is looked at, so no onset is given.", "At 633 nm, depending on the polarisation, it reflects 51% across c and 45% along c, a contrast of 6 points.", "Between 0.5 and 5 eV, a small sphere of it in water absorbs with its most prominent peak at 2.92 eV, where its cross-section for each volume is 25 μm² per μm³ and ε is 0.84 + 8.7i for the polarisation that absorbs most. By 5 eV that cross-section has risen further, to 56. The sphere's plasmon needs ε₁ near −3.5 and a small ε₂.", "From 4.30 eV to 5.11 eV, ε₁ is negative for one polarisation and positive for another, and that is the widest of several such stretches. But to count as hyperbolic it has to be larger in size than ε₂ in both, and no such range is 0.05 eV wide. Within that stretch it comes nearest at 4.64 eV, where ε is −1.0 + 8.1i across c and 2.0 + 5.3i along c.", "r²SCAN+rVV10 puts the filled d bands of Cu too high, so any transitions from them begin too low, in a true metal by some tenths of an eV. These are the figures of the magnetic order that is given, and can change much with that order. The plasma energy and colour can be far off if the moments are false. r²SCAN+rVV10 misplaces the f levels of Eu, so the transitions from or to them are unreliable.", "The remaining notes are on the crystal's structure and ground state.", "The magnetic order is undecided, since the lowest states are too close to rank with confidence.", "r²SCAN puts europium's filled 4f states too high, which often closes a gap, and then makes its magnetic order unreliable. In that functional the crystal's electrons nearly fill whole bands, so the real one may well be a semiconductor.", "Spin–orbit coupling takes the ground state's density of states at the Fermi level from 0.18 to 0.32 per eV per atom.", "r²SCAN+rVV10 can choose the wrong magnetic order in a metal."]}, "run_times": {"this_property": ["r²SCAN+rVV10 single point with independent-particle optics (6 atoms, 726 k-points, 113 bands, k·p interpolation between the k-points, spin-polarised): 48 s on 16 vCPUs (Intel Xeon)."]}}